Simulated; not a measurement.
{"step": "Ru(acac)2(CO)2* → Ru(CH3C(O)CHC(CH2)O)(acac)(CO)2* + H*", "covered_by": "B*, 38 in the cell, or 23.9 a nm²", "abbreviations": {"acac": "acetylacetonate, C5H7O2"}, "face": "Ru(0001)", "about": "Part of a network of reactions for the thermal atomic layer deposition of Ru on itself. The slab was cut from the crystal at rev-vdW-DF2's lattice (a = 2.711, c = 4.276 Å), and is 6.4 Å thick, with its lowest 50% of atoms held. In rev-vdW-DF2's tests of this slab with Cl, CO and an adatom, a finer k-mesh than the energies' moved an energy of adsorption by up to 0.01 eV (0.5%), a wider cell (where the site was the same) by 0.01 eV (0.6%), and more held layers by 0.07 eV (3.3%), where the percentages are of those energies' mean size.", "method": "Plane-wave PAW DFT in our DFT code. rev-vdW-DF2 made the structures and vibrations, from starts that learned potentials proposed, and r²SCAN+rVV10, optB88-vdW and RPBE are single points on those structures. optB88-vdW is close kin to rev-vdW-DF2, so their agreement shows little. RPBE has no dispersion, so it binds large fragments too weakly, to the slab and to each other. A star marks what is adsorbed. Energies are electronic, with no zero-point energy unless they say so. PET-MAD ran with D3 dispersion. The slab is Ru100, with its lowest 50 atoms held, in a cell of 1.59 nm² by 30 Å, with a dipole correction. Its k-mesh is 2×2 shifted for structures and 3×3 shifted for energies, which are extrapolated from a Gaussian smearing of 0.2 eV. Each energy had a search for lower electronic states. rev-vdW-DF2's also tested for a magnet, and the other methods have spin only where it found one. In a bond or a structure the slab's atoms are marked (s) and the layer's (l), and z is from the slab's highest atom under the layer alone. Atoms count as bonded within 1.22 times the sum of their covalent radii plus 0.1 Å, and hollows of different stacking aren't told apart. Wavenumbers are with the slab held still, so by the reduced mass the stretch of a bond to one of its atoms is too low, by up to about half where that atom is much the lighter. The layer is held still too, so the stretch of a heavy atom's bond to one of its light atoms can be several times too low. The layer serves as the surface. Its atoms stay near their places in the lowest arrangement found in which all touch the slab, and none of the slab's moves by over about 1.8 Å. Each energy is taken against that layer alone. Whatever the equation names is added to the whole layer. Whether such a layer would form, or last at a process's temperature, isn't tested here. Each reactant and product is at its lowest found, in a cell of its own with the whole layer. But Ru(acac)2(CO)2* was sought by landing the free molecule, so a lower form may lie behind a barrier. A path may pass through such a form, and the values still count from the given one.", "the_layer_alone_in_rev-vdW-DF2": {"copies_by_their_bonds": {"B to 2 Ru": 17, "B to 3 Ru": 17, "B to 1 Ru": 4}, "contacts_of_bonding_length_between_copies": {"B–B": 65}}, "search": "The learned potential PET-MAD began 18 scans and 40 guesses with the bonds half made, and refined the lowest. DFT tried 2 of its lowest paths, and a lower one may exist. Moves between sites are taken to be faster than the step.", "known_errors": ["Against 15 barriers of small molecules on Ru, Rh, Ir and NiAl, derived from measurements (three are those of functionals that match molecular beams, one of them RPBE), the mean absolute error was 0.41 eV (46% of the mean size) in rev-vdW-DF2, 0.50 (55%) in r²SCAN+rVV10, 0.35 (39%) in optB88-vdW and 0.16 (18%) in RPBE. On average rev-vdW-DF2 put the 7 from the gas 0.56 eV (77%) too low, the 5 splittings on the surface 0.29 eV (31%) too low and the 3 recombinations 0.28 eV (22%) too high. In rev-vdW-DF2, 29 differences between them of over 0.2 eV (0.87 on average) were 58% off, and 86% had the right sign. So rev-vdW-DF2 missed our pass mark (0.2 eV and 25%, with differences under 50% off and 85% right in sign). RPBE met it. Trends between faces are barely tested. No measured case had a halogen, a precursor or a large ligand, or was on Mo or a silicide.", "In all 26 whole reactions that were checked against tabulated enthalpies (of metal halides, carbonyls and RuO₄), all four methods put the way from the gaseous precursor to the film too far uphill, by a mean 1.6 to 1.9 eV a molecule (47% to 57% of the mean size). Their spread doesn't show this error, and how it's shared among the steps is unknown.", "That check is of clean faces. Among spectators only two values were checked, water's binding among O on Ru and CO's barrier to burning among O on Rh (with 0.44 of a layer, against the measured 0.5), and the mean absolute error was 0.18 eV (20% of the mean size) in rev-vdW-DF2, 0.33 (37%) in r²SCAN+rVV10, 0.18 (21%) in optB88-vdW and 0.27 (30%) in RPBE. These are too few for a pass.", "A lower arrangement may exist. A fragment that is no step's reactant has seldom had such a start.", "Of 161 random states and tops on covered faces, a search twice as long from another seed found one lower by over 0.1 eV for 29 (18%), by 1.12 eV at most, and only a higher one for 25. It found one for 1 of the 2 that had none.", "In 14 random cases with no spin in the narrower cells, VASP's r²SCAN+rVV10 gave the saddles' heights over their two ends within 0.008 eV of this program's on average (1.0% of their mean size), and 0.04 eV at worst."], "outcome": "The top is a saddle that was converged on DFT's forces, with a negative curvature along its mode. DFT relaxations from its two sides gave the structures before and after it. Those could stop at 0.05 eV/Å, so either may be a shelf and no true minimum.", "top_above_the_reactants_eV": {"covered": {"rev-vdW-DF2": 1.27, "r²SCAN+rVV10": 1.39, "optB88-vdW": 1.33, "RPBE": 1.52, "range": "0.25 eV, 18% of their mean size (0.12 eV without RPBE)"}, "clean": {"rev-vdW-DF2": 0.04, "r²SCAN+rVV10": 0.05, "optB88-vdW": 0.07, "RPBE": 0.06}}, "top_above_the_free_molecule_eV": {"covered": {"rev-vdW-DF2": -0.69, "r²SCAN+rVV10": -0.7, "optB88-vdW": -0.76, "RPBE": 1.64, "range": "2.40 eV, 253% of their mean size (0.07 eV without RPBE)", "signs": "differ, but only by RPBE's"}, "clean": {"rev-vdW-DF2": -2.84, "r²SCAN+rVV10": -3.65, "optB88-vdW": -2.69, "RPBE": 0.58}}, "rise_of_the_top_from_the_clean_face_eV": {"rev-vdW-DF2": 2.15, "r²SCAN+rVV10": 2.95, "optB88-vdW": 1.93, "RPBE": 1.06, "range": "1.89 eV, 93% of their mean size (1.02 eV without RPBE)", "signs": "agree"}, "rates": {"about": "By transition-state theory, at kT/h over the highest in free energy of the top and the two sides, with no tunnelling, diffusion or count of equivalent paths. Where two fragments meet, a constant is per site, and is to be multiplied by both coverages. The adsorbate's atoms vibrate harmonically on a rigid slab, with imaginary modes and those under 50 cm⁻¹ raised to that, which understates the entropy of what is loosely bound. They leave out the layer's own vibrations and the entropy of its arrangements. The products apart have no energy here, so no rise to them is counted.", "°C": [200, 300, 400], "forward": {"rev-vdW-DF2_zero_point_change_to_the_top_eV": -0.17, "rev-vdW-DF2_prefactor_over_the_top_at_300_°C_per_s": "1.4e+12", "log10_rate_constant_per_s": {"rev-vdW-DF2": [0.4, 2.5, 3.9], "r²SCAN+rVV10": [-0.9, 1.4, 3.0], "optB88-vdW": [-0.3, 1.9, 3.5], "RPBE": [-2.2, 0.3, 2.1], "range": [2.6, 2.2, 1.8], "range_without_RPBE": [1.3, 1.1, 0.9]}}, "from_the_gas": {"about": "Of an ideal gas that is trapped at every collision, and then either leaves or takes this step, on 15 sites a nm².", "collisions_per_site_and_s_at_10_Pa": [4300.0, 3900.0, 3600.0], "log10_chance_per_collision": {"rev-vdW-DF2": [-0.7, -2.1, -3.0], "r²SCAN+rVV10": [-0.7, -2.0, -3.0], "optB88-vdW": [-0.2, -1.4, -2.5], "RPBE": [-25.5, -22.6, -20.5], "range": [25.3, 21.2, 18.0], "range_without_RPBE": [0.5, 0.7, 0.5]}}}, "in_rev-vdW-DF2": {"apart": {"Ru(acac)2(CO)2*": "O to 1 B (×2); C to 1 B"}, "along_the_path": {"before": {"eV_against_the_top_on_the_structures_mesh": -1.13, "parting_C2–H4_Å": 1.1, "bonded": "O to 1 B (×2); C to 1 B"}, "top": {"eV_against_the_top_on_the_structures_mesh": 0.0, "parting_C2–H4_Å": 1.77, "bonded": "H to 1 B; O to 1 B (×2); C to 1 B"}, "after": {"eV_against_the_top_on_the_structures_mesh": -0.06, "parting_C2–H4_Å": 2.38, "bonded": "H to 2 B; O to 1 B (×2); C to 1 B"}}, "at_the_top": {"bonds_to_the_slab_Å": {"H4–B(l)": [1.36], "O15–B(l)": [1.47], "C30–B(l)": [1.57], "O31–B(l)": [1.43]}, "own_bonds_Å": {"C2–C6": 1.39, "Ru1–O7": 2.04, "C6–O7": 1.3, "C6–C8": 1.47, "C8–C10": 1.35, "C10–C11": 1.49, "Ru1–O15": 2.22, "C10–O15": 1.4, "C16–C20": 1.51, "Ru1–O21": 2.04, "C20–O21": 1.28, "C20–C22": 1.41, "C22–C24": 1.41, "C24–C25": 1.51, "Ru1–O29": 2.12, "C24–O29": 1.28, "Ru1–C30": 1.93, "C30–O31": 1.33, "Ru1–C32": 1.83, "C32–O33": 1.16}, "bader_charge_e": -1.89, "bader_charges_e": {"Ru1": 1.32, "C2": -0.11, "C6": 0.7, "O7": -1.07, "C8": -0.01, "C10": 0.45, "C11": 0.03, "O15": -1.29, "C16": 0.02, "C20": 0.74, "O21": -1.08, "C22": -0.07, "C24": 0.77, "C25": 0.02, "O29": -1.12, "C30": -0.03, "O31": -1.29, "C32": 0.96, "O33": -1.11}, "work_function_eV": {"the_layer_alone": 5.3, "with_it": 4.73}, "wavenumbers_cm-1": "564i 30 36 42 62 63 72 81 86 88 102 117 132 155 162 177 189 205 211 225 235 240 245 255 273 284 303 390 403 419 422 433 491 517 530 535 542 566 591 605 616 648 659 663 670 682 697 774 815 820 871 882 915 921 934 960 1001 1006 1009 1013 1014 1016 1016 1128 1141 1192 1224 1251 1277 1330 1343 1347 1356 1388 1396 1405 1413 1419 1420 1426 1447 1487 1511 1542 1625 1979 2925 2940 2953 2969 3004 3009 3039 3049 3049 3051 3085 3108 3149", "structure_Å": "Ru1 0.00 0.00 4.75; C2 3.20 2.79 4.32; H3 3.39 3.86 4.43; H4 3.00 2.91 2.57; H5 4.06 2.12 4.29; C6 1.94 2.27 4.58; O7 1.79 0.97 4.59; C8 0.82 3.22 4.74; H9 1.08 4.19 5.16; C10 -0.47 3.02 4.40; C11 -1.59 3.97 4.61; H12 -2.09 4.20 3.65; H13 -1.24 4.91 5.06; H14 -2.35 3.51 5.26; O15 -0.85 1.81 3.80; C16 -4.17 -1.06 5.15; H17 -4.03 -2.10 4.83; H18 -4.59 -0.51 4.28; H19 -4.89 -1.01 5.97; C20 -2.84 -0.45 5.51; O21 -1.89 -0.75 4.70; C22 -2.75 0.37 6.65; H23 -3.65 0.48 7.24; C24 -1.61 1.06 7.10; C25 -1.68 1.86 8.37; H26 -0.99 1.43 9.11; H27 -2.69 1.89 8.79; H28 -1.34 2.89 8.17; O29 -0.47 1.07 6.52; C30 0.34 -0.91 3.09; O31 -0.11 -2.13 2.81; C32 0.66 -1.48 5.60; O33 1.06 -2.44 6.12; B(l) 3.64 3.06 1.38; B(l) -0.97 1.85 2.34; B(l) 1.10 -0.43 1.79; B(l) 0.11 -2.81 1.57"}}, "notes": ["Ru(acac)2(CO)2* is taken as it lands from the gas, with no full bond from its Ru to the slab. A form with one may be much lower, and may be the one in which it lands on another face.", "In RPBE the reactant lies above the free molecule at this structure, so barriers and rates from that state mean little there."], "doubts": ["Some of these results are doubtful; see the notes after them."], "notes_on_the_results": {"doubts": ["Ru(acac)2(CO)2* moves an atom of the slab or the layer by 0.83 Å, so it doesn't simply lie on the face as that was cut.", "The top moves an atom of the slab or the layer by 0.85 Å, so it doesn't simply lie on the face as that was cut."]}, "run_times": ["a search for a fragment's layers with the learned potential PET-MAD (138 atoms): 4,874 s on 16 vCPUs (Intel Xeon).", "anneals by molecular dynamics, and relaxations with a learned potential, and not DFT (138 atoms): 39 s on one shared H100.", "relaxations with a learned potential, and not DFT (138 atoms): 2 s on one shared H100.", "rev-vdW-DF2 relaxation of a slab in our DFT code, 5 runs (138 atoms): 167 to 483 s each on 16 vCPUs (AMD EPYC, Intel Xeon).", "rev-vdW-DF2 single point on a slab in our DFT code, with a search for lower electronic states, 2 runs (138 atoms): 164 to 929 s each on 16 vCPUs (AMD EPYC, Intel Xeon).", "a search for a fragment's poses with the learned potential PET-MAD (171 atoms): 2,871 s on 16 vCPUs (AMD EPYC).", "a search for a step's saddles with the learned potential PET-MAD (171 atoms): 3,021 s on 16 vCPUs (AMD EPYC).", "rev-vdW-DF2 search for a saddle and its ends in our DFT code, with the learned potential PET-MAD choosing the steps (171 atoms): 3,451 s on 16 vCPUs (Intel Xeon).", "a run of our DFT code that needed more memory, 2 runs (138 to 171 atoms): 429 to 743 s each on 16 vCPUs (Intel Xeon).", "rev-vdW-DF2 single point on a slab in our DFT code, with a search for lower electronic states, 2 runs (138 to 171 atoms): 649 to 705 s each on 32 vCPUs (AMD EPYC, Intel Xeon).", "r²SCAN+rVV10 single point on a slab in our DFT code, with a search for lower electronic states, 2 runs (138 to 171 atoms): 840 to 970 s each on 16 vCPUs (Intel Xeon).", "optB88-vdW single point on a slab in our DFT code, with a search for lower electronic states, 2 runs (138 to 171 atoms): 218 to 708 s each on 16 vCPUs (AMD EPYC, Intel Xeon).", "RPBE single point on a slab in our DFT code, with a search for lower electronic states, 2 runs (138 to 171 atoms): 103 to 134 s each on 16 vCPUs (AMD EPYC).", "rev-vdW-DF2 force constants of an adsorbate by finite differences in our DFT code, 6 runs (171 atoms): 1,326 to 3,674 s each on 16 vCPUs (AMD EPYC, Intel Xeon)."]}